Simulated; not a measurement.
{"formula": "Ti8PdZn3", "space_group": "P4/mmm", "property": "orbital make-up of the electronic states", "method": {"name": "r²SCAN, with Löwdin's projections of the states", "program": "our DFT code", "known_error": "In our tests on 61 crystals, our DFT code and VASP agreed within 0.05 eV on a centre and 1 point on a share nine times in ten, but another choice of orbitals often changes a share by 10 to 60% of itself, and typically moves a centre by 0.1 eV, or by 0.3 for an early metal's d and 0.7 for a metal's p."}, "notes": ["Our DFT code projects the states on free atoms' orbitals, made orthogonal by Löwdin's method, and our own script averages over energy, so counts and shares are approximate.", "A shell's centre is the mean energy of the middle 80% of its filled states, over all its element's atoms, and its marks are the means around their 10% and 90% points. Its count includes its share of the bonds, so a formally empty shell has one too.", "In our tests against measurement (in arXiv:1505.05245 and arXiv:2007.11150), r²SCAN put the d states of Zn and Cd 1.6 to 3.2 eV too high.", "Energies are from the Fermi level, and states are counted down to −12 eV, or −17 for Ti 3d and Zn 3d. A shell may have gaps between its marks, so its centre is a mean and needn't be a level. Weight in a distant band can pull a mark far out, and the centre too.", "Densities of states are of both spins, and are converged to about 5%, except beside narrow peaks and in dips. Those at the Fermi level are averaged over about 0.1 eV, so beside a steep edge they take in its tail.", "The rest of the states lies in shells that aren't named, such as most elements' outer s, or in no orbital, as between the atoms. Most metals' empty p shells aren't projected on, so their neighbours' counts and shares take in part of that weight."], "structure": {"cell": {"a": 3.044, "c": 20.775}, "sites": [["Ti", "2g", 0, 0, 0.1672], ["Ti", "2g", 0, 0, 0.3308], ["Ti", "2h", 0.5, 0.5, 0.0816], ["Ti", "2h", 0.5, 0.5, 0.4177], ["Pd", "1a", 0, 0, 0], ["Zn", "1b", 0, 0, 0.5], ["Zn", "2h", 0.5, 0.5, 0.2487]], "relaxed_in": "r²SCAN", "starting_structure": "a guess, made by putting other elements into another crystal's structure, and relaxing or resizing it with learned potentials"}, "values": {"filled_shells": {"Ti 3d": {"electrons_per_atom": 3.0, "centre_eV": -1.38, "lower_mark_eV": -3.6, "upper_mark_eV": -0.4}, "Pd 4d": {"electrons_per_atom": 9.2, "centre_eV": -4.04, "lower_mark_eV": -5.0, "upper_mark_eV": -2.5}, "Zn 3d": {"electrons_per_atom": 9.9, "centre_eV": -7.29, "lower_mark_eV": -7.5, "upper_mark_eV": -7.1}}, "states_at_the_fermi_level_per_eV_per_atom": 0.78, "mean_states_per_eV_per_atom_in_ranges_from_the_fermi_level": {"−1.5 to 0 eV": 1.09, "−0.3 to 0 eV": 0.69, "0 to 0.3 eV": 0.76, "0 to 1.5 eV": 1.4}, "shares_at_the_fermi_level_percent": {"Ti 3d": 74, "Pd 4d": 2, "Zn 3d": 1, "the rest": 23}, "states_at_the_fermi_level_per_eV_per_atom_of_its_element": {"Ti 3d": 0.87, "Pd 4d": 0.2, "Zn 3d": 0.017}}, "ground_state": {"method": "r²SCAN", "program": "our DFT code", "energy_above_hull_meV_per_atom": 0, "magnetic_order": "none"}, "notes_on_the_results": {"notes": ["Within 1.5 eV of the Fermi level the density of states, per eV and atom and averaged over about 0.1 eV, is highest (2.61) at +1.05 eV. Within 1.5 eV of the Fermi level it is lowest (0.60) at −0.50 eV."]}, "run_times": {"this_property": ["Our DFT code, r²SCAN single point with density of states (12 atoms, 432 k-points, 1,936-point k-mesh for the density of states): 27 s on 16 vCPUs (AMD EPYC)."]}}